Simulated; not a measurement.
{"formula": "Ba2Ag2NiO2Se2", "space_group": "I4/mmm", "property": "vacancy", "of": {"defect": "O vacancy", "charge": 0}, "method": {"name": "r²SCAN supercell, relaxed in a fixed cell", "program": "dft", "known_error": "In 25 pure metals the vacancy's energy was 0.3 eV from the measured one on average and up to 1.1 eV off, and O's in twelve oxides 0.8 eV and up to 1.9; no alloy or metallic compound was checked, and of magnetic compounds only two oxides, whose O vacancies were 0.3 and 0.9 eV too high."}, "notes": ["It is in an antiferromagnetic supercell of 72 atoms that repeats every 11.9 Å.", "In the compound the chemical potential of O is at most its element's, and wherever it is lower, the vacancy costs less by as much.", "This functional tends to spread electrons that may really be localised, with a distortion and a deep level, and no starting structure was made to localise a single one.", "Only the neutral defect was calculated, though in a crystal with a gap a charged one may cost less.", "The remaining notes are on the crystal's structure and ground state.", "r²SCAN can choose the wrong magnetic order, or give one to a crystal that really has none."], "caution": "Some of these results are doubtful; see the notes after them.", "values": {"formation_energy_with_its_atom_put_in_its_element_eV": 3.11, "the_same_with_no_atom_moved_eV": 4.29, "element_as": "O₂ molecules", "change_of_net_moment_muB": 0.0}, "structure": {"cell": {"a": 4.218, "c": 20.013}, "sites": [["Ag", "4d", 0, 0.5, 0.25], ["Ba", "4e", 0, 0, 0.4143], ["Ni", "2a", 0, 0, 0], ["O", "4c", 0, 0.5, 0], ["Se", "4e", 0, 0, 0.161]], "relaxed_in": "r²SCAN", "starting_structure": "a calculated one from the Open Quantum Materials Database"}, "ground_state": {"method": "r²SCAN", "program": "dft", "energy_above_hull_meV_per_atom": 62, "magnetic_order": "antiferromagnetic"}, "notes_on_the_results": {"notes": ["Relaxing moves the nearest atoms: 2 Ni by 0.25 Å outwards.", "The crystal's gap in r²SCAN is 0.53 eV, and the vacancy leaves 2.0 electrons in the conduction band or near it. Electrons or holes crowd the band of so small a cell, and an estimate of that, 0.45 eV, has been taken off the energy. Even so, the vacancy's energy can lie 0.5 eV from a lone one's.", "A learned potential (PET-OMat) gave DFT its first guess, and found no other low minimum by pushing the atoms around this vacancy.", "The remaining notes are on the crystal's structure and ground state.", "Without a U, the gap in r²SCAN of a compound with moments on an open d shell can be several times too narrow."]}, "run_times": {"this_property": ["The learned potential PET-OMat, relaxations of a supercell with a vacancy (71 atoms, 1 defect position): 27 s on 16 vCPUs (Intel Xeon).", "r²SCAN relaxation in a fixed cell, 2 runs (9 k-points, spin-polarised, 5 steps): 3.2 min (71 atoms) and 4.0 min (72 atoms) on 16 vCPUs (Intel Xeon).", "r²SCAN single point, 5 runs (spin-polarised): from 29 s (18 atoms, 192 k-points) to 9.2 min (71 atoms, 48 k-points) on 16 vCPUs, summing to 23 min.", "r²SCAN single point (18 atoms, 36 k-points, spin-polarised): 35 s on 4 vCPUs (Intel Xeon).", "Together these used 8.2 vCPU-hours.", "Its runs, timed or not, include those on the perfect crystal, but not any shared ones behind its element's energy."]}}